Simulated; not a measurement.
{"formula": "UCrC2", "space_group": "Pnma", "property": "magnetic ground state among collinear orders", "method": {"name": "r²SCAN", "program": "dft", "known_error": "On metals of V to Ni other than oxides and halides in our tests, it told rightly whether a magnet has a net moment or is an antiferromagnet in 82 of 96, made strong magnets' net moments 14% too large on average, and gave moments to 13 of 22 that have no magnetic order."}, "notes": ["The moments are spins alone, and a site's is that within a sphere whose radius is about 0.4 of its atom's shortest bond.", "A label such as C2 counts that element's sites, in the structure's order.", "The values with spin–orbit coupling rest on a further run, with no atom moved and the spins started along c. All the others leave it out.", "r²SCAN puts the magnetic metals Cr, Fe and Co too low in energy beside many of their compounds, so one that has been made can seem unstable, most of all where that element is among its competing phases.", "In our tests against measurement, r²SCAN bound uranium's carbides too weakly, by 0.05 to 0.3 eV per atom, and most where they have least carbon.", "DFT can miss strong correlation in the 5f bands of uranium, so the real states at the Fermi level may be quite different.", "r²SCAN can give a metal moments that are too large, or that the real one lacks, and can choose the wrong order."], "caution": "Some of these results are doubtful; see the notes after them.", "values": {"magnetic_order": "antiferromagnetic", "kind_of_order_is_decided_in_this_method": true, "net_moment_μB_per_formula_unit": 0.0, "site_moments_μB": {"Cr": [1.49, -1.49], "C2": [0.05, -0.05]}, "with_spin_orbit": {"sizes_of_spin_moments_μB": {"Cr": 1.48}}, "without_it_on_the_same_k_points": {"sizes_of_spin_moments_μB": {"Cr": 1.49}}, "list_of_orders": [{"order": "the ground state's order (spins opposed in all of the Cr–Cr pairs at 2.80 Å)", "energy_meV_per_magnetic_atom": -98}, {"order": "spins opposed in all of the Cr–Cr pairs at 2.80 Å, 1/3 of the Cr–U pairs at 3.18 Å, half at 3.20 Å and all of the U–U pairs at 3.55 Å (0.7 μB on U)", "energy_meV_per_magnetic_atom": -92}, {"order": "spins opposed in all of the Cr–Cr pairs at 2.80 Å, 1/3 of the Cr–U pairs at 3.18 Å and half at 3.20 Å (0.2 μB on only half of the U)", "energy_meV_per_magnetic_atom": -84}, {"order": "Cr opposed to U (spins opposed in none of the Cr–Cr pairs at 2.80 Å, all of the Cr–U pairs at 3.18 Å, all at 3.20 Å and none of the U–U pairs at 3.55 Å) (0.4 μB on U and 0.5 μB on Cr)", "energy_meV_per_magnetic_atom": 0}]}, "structure": {"cell": {"a": 5.439, "b": 3.218, "c": 10.714}, "sites": [["U", "4c", 0.0806, 0.25, 0.1416], ["Cr", "4c", 0.422, 0.25, 0.9004], ["C", "4c", 0.1621, 0.25, 0.7523], ["C", "4c", 0.233, 0.25, 0.4885]], "relaxed_in": "r²SCAN", "starting_structure": "a calculated one from the Materials Project"}, "ground_state": {"method": "r²SCAN", "program": "dft", "energy_above_hull_meV_per_atom": 15}, "notes_on_the_results": {"notes": ["By their coarse meshes of k-points, the list's energies can be several meV off.", "Learned potentials relaxed some other structures of this formula and put them higher, and DFT didn't calculate them, so one may still be lower.", "Spins are opposed in all of the Cr–Cr pairs at 2.80 Å and in none at 3.22 Å. The spins form alternating (001) layers, 2.1 to 3.2 Å apart.", "This is the lowest state found from 71 collinear starts. The list's distances and energies, per Cr, are from rougher runs with fewer k-points, on one structure close to the final one. With the two compared states relaxed and with the full k-points, this state lies 56 meV per Cr below parallel spins. The list leaves out further states, from −79 up.", "Spin–orbit coupling takes the ground state's density of states at the Fermi level from 0.42 to 0.60 per eV per atom. So large a change may come from a sharp peak, and is then unreliable."]}}